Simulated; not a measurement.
{"formula": "Al(SO4)(OH)", "space_group": "C2/c", "property": "band gap under pressure", "method": {"name": "r²SCAN, from cells of slightly less and more volume with the shape and atoms relaxed, at 0 K", "program": "dft", "known_error": "In our tests of r²SCAN on nine mostly stiff crystals without moments, the gap's dE/d ln V was on average 1.0 eV from the measured one and its dE/dP 7 meV per GPa, though a soft crystal's error per GPa can be many times that."}, "notes": ["The remaining notes are on the crystal's structure and ground state.", "The gap in r²SCAN is typically 20 to 30% too narrow, by our tests."], "structure": {"cell": {"a": 7.116, "b": 7.056, "c": 7.016, "beta": 119.27}, "sites": [["Al", "4a", 0, 0, 0], ["H", "4e", 0, 0.2222, 0.25], ["S", "4e", 0, 0.6234, 0.25], ["O", "4e", 0, 0.0853, 0.25], ["O", "8f", 0.0021, 0.2562, 0.5791], ["O", "8f", 0.1881, 0.502, 0.8457]], "relaxed_in": "r²SCAN", "starting_structure": "a calculated one from the Materials Project"}, "values": {"gap_slope_with_pressure_meV_per_GPa": 67.3, "gap_slope_with_log_volume_eV": -5.61, "least_direct_gap_slope_with_log_volume_eV": -5.32, "hydrostatic_bulk_modulus_GPa": 83.3}, "ground_state": {"method": "r²SCAN", "program": "dft", "energy_above_hull_meV_per_atom": 0, "band_gap_eV": 6.85, "magnetic_order": "none"}, "notes_on_the_results": {"notes": ["With 2% less and more volume (steps of 0.02 in ln V), and the shape and atoms relaxed, the pressure changes by +1.82 and −1.51 GPa, which is a bulk modulus of 83.3 GPa. Each 1% of volume changes a by 0.11%, b by 0.61% and c by 0.18%, and the angles too.", "The r²SCAN gap changes by +114 meV when squeezed and by −110 meV when stretched, so dE/d ln V is −5.61 eV and dE/dP is 67.3 meV per GPa.", "The least direct gap changes by +107 meV when squeezed and by −106 meV when stretched, so its dE/d ln V is −5.32 eV and its dE/dP is 63.9 meV per GPa."]}, "run_times": {"this_property": ["r²SCAN relaxation in a fixed cell, 9 runs (16 atoms, 243 k-points): from 8 s (1 step) to 18 s (5 steps) on 16 vCPUs (AMD EPYC), summing to 2.1 min.", "r²SCAN single point with band energies, 3 runs (16 atoms, 64 k-points): from 14 s (bands at 48 k-points) to 15 s (bands at 43 k-points) on 4 vCPUs (AMD EPYC), summing to 43 s.", "Together these used 37 vCPU-minutes."]}}